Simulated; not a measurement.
{"material": "amorphous In₅₄Sn₄₀Si₆ oxide", "nominal_atomic_percent": {"In": 19.78, "O": 63.37, "Si": 2.2, "Sn": 14.65}, "how_its_cells_were_made": "The learned potential PET-MAD-S 1.6 cooled 6 melts of about 101 atoms (starting temperature 3300 to 4000 K) at 73 to 88 K/ps, with its pressure corrected to DFT's, to 45% of their starting temperature, and then to 300 K in a few ps. VASP, in r²SCAN+rVV10 without spin, then relaxed each glass's atoms and volume at 0 K. Springs kept the hot anions from pairing. So fast a quench leaves more disorder than a real glass has, and the composition may really crystallise or unmix.", "cell": "Number 3 of 6. One cell's values scatter about the glass's.", "atoms_in_the_cell": {"In": 20, "O": 64, "Si": 3, "Sn": 14}, "structure": {"method": "A learned potential's quench, last relaxed in r²SCAN+rVV10 by our DFT code.", "cubic_cell_side_angstrom": 10.937, "positions_angstrom": {"In": [[5.66, 10.57, 0.18], [4.72, 4.24, 7.04], [8.84, 4.6, 2.68], [7.95, 7.37, 3.82], [9.05, 1.71, 3.65], [8.4, 9.57, 1.56], [0.29, 10.41, 3.91], [0.71, 3.7, 1.29], [3.27, 0.05, 8.92], [7.93, 4.92, 6.0], [3.13, 0.91, 1.97], [5.45, 9.12, 7.4], [1.31, 3.01, 8.39], [2.31, 6.14, 7.99], [5.83, 10.32, 4.07], [0.29, 4.06, 5.18], [8.6, 10.27, 6.52], [2.46, 9.04, 5.84], [1.16, 6.82, 3.67], [3.18, 8.64, 1.92]], "O": [[6.25, 2.86, 6.22], [10.34, 5.39, 1.44], [9.42, 3.29, 6.16], [1.56, 4.81, 3.28], [0.24, 3.98, 10.17], [10.72, 6.99, 9.82], [5.49, 10.85, 8.92], [9.96, 0.01, 2.31], [4.5, 7.16, 0.77], [1.3, 1.72, 1.03], [9.79, 0.41, 5.12], [3.4, 9.35, 7.64], [0.56, 8.58, 4.84], [4.29, 5.9, 3.07], [2.02, 10.9, 5.05], [7.39, 8.62, 7.82], [2.63, 1.92, 9.49], [7.12, 1.04, 3.74], [9.64, 1.05, 10.67], [1.19, 7.86, 7.43], [7.32, 2.46, 10.41], [6.98, 8.99, 3.02], [9.23, 5.83, 4.48], [5.47, 4.63, 10.68], [4.6, 1.1, 4.22], [5.43, 2.85, 8.74], [2.63, 7.27, 9.72], [3.29, 4.37, 8.65], [0.64, 4.91, 7.75], [0.69, 6.09, 5.53], [6.48, 10.67, 6.23], [9.2, 6.23, 7.42], [8.8, 8.49, 5.38], [8.13, 5.78, 9.99], [7.64, 3.71, 4.15], [1.67, 10.22, 2.03], [10.03, 9.19, 7.65], [2.44, 2.25, 3.4], [5.27, 3.56, 2.43], [6.49, 6.29, 5.01], [4.9, 8.78, 5.37], [3.8, 6.13, 6.46], [1.35, 10.42, 9.75], [4.18, 3.66, 4.95], [9.54, 7.97, 2.37], [1.51, 7.38, 1.69], [7.18, 8.79, 10.9], [8.14, 1.25, 7.59], [4.44, 1.41, 0.4], [10.71, 1.72, 7.95], [2.94, 4.0, 0.98], [5.27, 7.48, 9.13], [1.74, 2.95, 6.21], [10.46, 3.24, 3.4], [3.97, 1.21, 7.04], [2.98, 7.89, 4.02], [8.83, 3.61, 8.56], [7.42, 0.39, 0.97], [7.35, 6.01, 2.05], [10.38, 9.19, 0.05], [3.92, 9.36, 10.6], [4.57, 10.19, 2.18], [6.56, 5.15, 7.71], [8.68, 2.67, 1.67]], "Si": [[9.33, 2.38, 7.54], [4.07, 7.76, 10.22], [8.32, 1.68, 0.44]], "Sn": [[6.02, 1.3, 7.48], [6.99, 4.09, 9.38], [5.98, 2.64, 4.17], [5.55, 5.49, 1.54], [10.64, 7.28, 0.89], [0.4, 8.83, 9.07], [7.3, 7.51, 9.4], [10.06, 5.22, 9.02], [3.97, 3.16, 10.33], [0.26, 0.13, 0.57], [3.35, 4.03, 3.05], [3.0, 1.7, 5.33], [4.63, 6.87, 4.82], [10.3, 7.5, 6.26]]}}, "density": {"method": "The volume that VASP's r²SCAN+rVV10 gave after the learned potential's quench.", "known_error": "It was 4% from the measured density (root mean square) in 45 oxide glasses and dense films.", "g_per_cm3": 6.43}, "thermal_conductivity": {"method": "Calculated by the harmonic theory of Allen and Feldman, in r²SCAN+rVV10 without spin, by our plane-wave PAW DFT code. That relaxed the cell's atoms again at its volume, to 0.003 eV/Å, and found its force constants by perturbation theory, at 500 eV and Γ. They were interpolated to 4×4×4 wavevectors, with the long-ranged forces of the Born charges. A mode's diffusivity sums its couplings to the others by the heat flux, and we gave that sum's delta function a Gaussian's standard deviation of 1.1 meV, which is four spacings of the lower half of the modes. The modes have Bose–Einstein statistics, and the structure is frozen at every temperature. Anharmonicity, the long free paths of sound waves, any electrons' heat and a film's interfaces are left out.", "known_error": "It usually reads low, and it failed its check on films. For about 55 bulk oxide glasses at room temperature, it gave a median 0.8 of the measured value, and 0.65 to 1.1 for eight in ten. About a quarter of those were measured as diffusivities, which we multiplied by our own heat capacities. For 19 oxide and nitride films the median was 0.8 too, but that range was 0.5 to 1.6, and it predicted the changes between one laboratory's films no better than assuming none. In–Zn and In–Ga–Zn oxides read 0.45 to 0.75, and no oxide of Hf or Zr could be checked. Other temperatures are nearly unchecked, and the cold values can be much lower still, as Si₃N₄'s was at 100 K.", "at_300_k_w_per_m_k": 0.723, "along_x_y_and_z_at_300_k_w_per_m_k": [0.72, 0.745, 0.704], "by_temperature_w_per_m_k": {"100 K": 0.407, "150 K": 0.534, "200 K": 0.622, "250 K": 0.681, "300 K": 0.723, "400 K": 0.773, "500 K": 0.801, "600 K": 0.817}}, "dielectric_response": {"method": "Perturbation theory in r²SCAN+rVV10 by our DFT code, on a shifted 2×2×2 mesh, with the ions' part from the harmonic modes at Γ. One soft mode can dominate that part in a cell.", "known_error": "These weren't themselves checked against measurements. In 356 oxide cells both constants were a median 2% above those of a method in VASP, whose static constant erred by about 25% against measured oxides. That one was 1.6 to 1.8 times too high for five of nine films with much La or Zr, and only 0.4 to 0.6 of the four highest measured constants, those of Nb₂O₅, SrTa₂O₆, LaLuO₃ and a bismuth borate.", "electronic_dielectric_constant": 4.21, "static_dielectric_constant": 13.8, "mean_born_charges_e": {"In": 3.34, "O": -2.08, "Si": 3.38, "Sn": 3.99}}, "run_times": ["r²SCAN+rVV10 relaxation, perturbation theory with a field and Allen–Feldman sums in our DFT code (101 atoms): 712 s on 16 vCPUs (AMD EPYC)."]}